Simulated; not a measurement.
{"formula": "SrPd3Sb", "space_group": "Imma", "property": "Mössbauer parameters", "of": {"nucleus": "121Sb"}, "method": {"name": "r²SCAN", "program": "dft", "known_error": "In our tests its isomer shifts missed 16 measured ones by 0.5 mm/s on average, and its quadrupole couplings missed 83 measured ones of various elements, three of them Sb's, by 10% in the median."}, "notes": ["The parameters are for atoms at rest. Velocities are for the γ ray of 37.13 keV. The coupling is eQVzz, for the ground level's tabulated quadrupole moment Q of −543 mb (Stone, IAEA, INDC(NDS)-0833, 2021).", "The isomer shift is against InSb, from the density at the nucleus by a straight line that is fitted to the measured shifts of 16 sites. In our tests that line put InSb itself at +0.47 mm/s, and not at zero. How well it ranks similar crystals hasn't been tested.", "Spin–orbit coupling is left out, which can move the gradients at and beside Sb. In our tests it moved some heavy elements' by next to nothing, and Bi's in Bi₂Se₃ by over half."], "caution": "The crystal's structure or ground state is in some doubt; see the notes after the results.", "values": {"sites": {"Sb": {"isomer_shift_mm_per_s": 2.32, "quadrupole_coupling_mm_per_s": -5.27, "Vzz_1e21_V_per_m2": 12.0, "asymmetry": 0.25, "Vzz_axis": "at 82° to its shortest bond (to Pd)"}}}, "structure": {"cell": {"a": 5.601, "b": 9.198, "c": 8.811}, "sites": [["Sr", "4e", 0, 0.25, 0.468], ["Pd", "4e", 0, 0.25, 0.8495], ["Pd", "8g", 0.25, 0.5082, 0.25], ["Sb", "4a", 0, 0, 0]], "relaxed_in": "r²SCAN", "starting_structure": "a calculated one from the Alexandria database"}, "ground_state": {"method": "r²SCAN", "program": "dft", "energy_above_hull_meV_per_atom": 54, "magnetic_order": "none"}, "notes_on_the_results": {"notes": ["By Löwdin's projections, Sb's valence shell holds 1.45 s and 3.58 p electrons, of which the p orbital along the axis of Vzz holds 1.14 electrons, and the two across it 1.22 each on average. These counts move charge from anions to cations, so they compare only between sites with like neighbours, and to about 0.03 electron. In our tests an imbalance of under 0.2 electron followed the gradient poorly. In a few test crystals an s electron was worth about −19 mm/s of shift, and a p electron +1.", "The remaining notes are on the crystal's structure and ground state.", "Another structure of this formula, one built by analogy with a form of SrPd₃P, in space group I4_1md, lies 51 meV per atom below the crystal."]}, "run_times": {"this_property": ["r²SCAN single point with electric field gradients, 2 runs (10 atoms): 17 s (864 k-points) and 31 s (2,048 k-points) on 16 vCPUs (Intel Xeon).", "r²SCAN single point (10 atoms, 384 k-points): 46 s on 4 vCPUs (Intel Xeon).", "Together these used 16 vCPU-minutes."]}}